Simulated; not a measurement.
{"material": "amorphous SiO₂/largely crystalline HfO₂ with an oxide layer of 75% Lu and 25% Ca", "family": "dipole layers between amorphous silica and largely crystalline hafnia", "design": {"dopant": "Ca", "codopant": "Lu", "share": 75}, "added_cations_1e14_per_cm2": {"Ca": 1.81, "Lu": 5.44}, "method": "Learned potentials made this structure. NEP89 quenched the two films, and PET-MAD relaxed them, and then, with every mass set to 25 u, melted the middle of the stack at 5000 K, held it at 3200 K for 4.5 ps, cooled it to 1400 K in 9 ps and then to 100 K, and relaxed it. r²SCAN at 500 eV (PAW, Γ point, dipole correction) then relaxed it for up to 12 steps, towards 0.12 eV/Å. Atoms tagged 0 stayed where the potentials put them, and those tagged 2 moved as one body. The undoped stacks' and crystalline oxides' values were calculated beforehand in the DFT code, with the same PAW files. A threshold shift is the vacuum step of a blank, which is the same stack with a layer of HfO₂, less this stack's.", "check_against_measurements": "This method missed its check: for six elements, differences between mean shifts were 0.32 V off, where 0.25 was allowed and predicting no change gives 0.44. That supports a large change's direction, and not its size. The other quantities are unchecked. No measured shift was compared for Ca. No measured shift was compared for Lu.", "limits": "There is no silicon channel, gate metal or fixed charge, and the layer was put at the interface by hand. The potentials have no explicit long-range electrostatics. PET-MAD's energies favour large dipoles more than r²SCAN's do, so it probably exaggerates differences between layers. The slab's free faces can set its gap. The melt's height is fixed by an assumed volume for each oxide, which the added thickness mostly repeats.", "note": "This is one small glass. Its step scatters from glass to glass by 0.6 to 1.2 V, depending on the layer, so only the mean of many is a prediction. A state's shares are as the DFT code divides it among the atoms, and another division would give other shares.", "zero_of_the_shifts": "The blank only adds HfO₂ to HfO₂, which should shift nothing, yet its vacuum step lies 0.26 ± 0.05 V from that of the stack with no layer, for an unknown cause. So the zero of these shifts is unsure by about that much, and those from the blank were mostly more negative than the measured ones.", "threshold_shift_of_all_cells_V": {"mean": -0.442, "standard_error": 0.078, "cells": 128, "mean_from_the_stack_with_no_layer": -0.178}, "r2SCAN": {"vacuum_step_hafnia_less_silica_eV": -1.559, "slab_gap_eV": 3.875, "highest_filled_state_shares": {"Si": 0.04, "O": 0.95, "Hf": 0.0, "Ca": 0.01, "Lu": 0.0}, "lowest_empty_state_shares": {"Si": 0.0, "O": 0.4, "Hf": 0.6, "Ca": 0.0, "Lu": 0.0}, "threshold_shift_V": 0.163, "largest_force_left_eV_per_angstrom": 0.102, "dopants": {"Ca": {"effective_coordination_number": 4.56, "oxygen_bond_angstrom": 2.333, "share_of_its_oxygens_on_Si": 0.8, "share_of_its_oxygens_on_Hf": 0.3}, "Lu": {"effective_coordination_number": 5.07, "oxygen_bond_angstrom": 2.184, "share_of_its_oxygens_on_Si": 0.48, "share_of_its_oxygens_on_Hf": 0.56}}, "Si_O_Si_bridges": 40, "oxygens_on_one_Si": 16, "O_O_bonds": 0}, "structure_from_the_learned_potentials": {"cell_angstrom": [10.5, 10.5, 29.0], "elements": "Si O O Si O O O O O O O O O O Si O O O O Si O Si O Si O O O Si O O Si O Si Si O O O O O Si O O Si Si Si Si Si O O O O O O Si Si O O O Si Si Si Si O O O O O O Si Si O O O O Hf O O Hf Hf O O Hf O O O O O Hf Hf O O Hf Hf O O Hf O O O O O Hf O O O Hf Hf Hf O O Hf O O O Hf O O O O O O O O Hf O Hf Hf Hf Hf O O O O O O O O Hf Hf Hf Hf O O O O Ca O Lu Lu Lu Ca O Lu O O O Lu Lu O O O O O", "tags": "1001111100110100100000001010110110011001000101000001100100111100111110012212212222211111122211212111212122211212122211221122112121112212122211111111111111111111111", "positions_angstrom": [[5.392, 5.129, 9.954], [6.033, 1.217, 6.355], [3.886, 8.082, 8.671], [4.692, 4.562, 15.0], [0.821, 3.03, 11.077], [9.791, 7.245, 11.312], [10.413, 0.849, 9.442], [6.831, 4.409, 10.333], [4.447, 2.524, 8.081], [1.002, 2.716, 5.318], [2.064, 10.364, 13.926], [6.685, 1.704, 10.265], [8.086, 0.843, 8.04], [1.499, 7.817, 9.804], [3.244, 1.565, 8.611], [6.092, 9.52, 7.887], [1.643, 5.828, 11.61], [9.304, 9.105, 8.089], [6.905, 5.936, 6.083], [1.547, 9.244, 5.922], [5.449, 5.414, 8.334], [9.769, 4.477, 8.55], [0.288, 3.91, 7.45], [2.596, 6.413, 6.045], [4.612, 0.841, 13.909], [10.462, 9.365, 5.642], [8.23, 10.042, 10.276], [6.982, 0.121, 7.057], [3.194, 5.168, 14.617], [4.142, 4.262, 10.524], [2.14, 1.703, 5.933], [8.033, 2.856, 12.041], [7.263, 6.194, 15.057], [4.805, 9.402, 8.858], [7.857, 9.764, 5.989], [8.873, 3.287, 9.348], [8.123, 6.686, 16.305], [8.753, 5.523, 7.86], [1.642, 5.239, 5.447], [0.824, 9.853, 12.973], [5.622, 3.816, 6.182], [9.032, 7.354, 6.026], [8.516, 5.862, 6.296], [6.8, 0.119, 10.768], [4.952, 2.414, 6.531], [0.956, 1.476, 10.573], [9.152, 8.893, 6.454], [4.192, 6.049, 6.025], [2.104, 0.169, 5.381], [2.278, 7.878, 5.34], [9.487, 4.816, 5.435], [2.504, 1.534, 10.05], [0.686, 0.534, 11.851], [5.515, 5.344, 6.698], [2.284, 7.912, 8.422], [5.5, 9.724, 10.307], [2.138, 6.531, 7.6], [2.01, 1.713, 7.569], [9.11, 10.471, 8.981], [0.846, 7.39, 11.235], [0.483, 4.617, 11.253], [7.688, 3.029, 10.462], [3.814, 0.082, 8.449], [1.738, 9.137, 7.525], [0.08, 5.139, 9.765], [6.771, 0.112, 12.372], [5.374, 6.368, 11.038], [1.431, 8.479, 12.286], [3.613, 10.151, 14.327], [0.465, 4.179, 5.86], [3.65, 2.209, 5.583], [3.095, 5.602, 17.563], [7.243, 10.152, 23.616], [1.995, 3.141, 23.633], [7.351, 8.572, 19.479], [1.995, 10.146, 23.621], [4.438, 6.638, 23.682], [1.84, 8.255, 19.508], [5.867, 3.141, 22.142], [9.682, 3.145, 23.679], [7.242, 3.148, 23.609], [0.622, 10.146, 22.149], [9.684, 6.648, 23.673], [9.098, 1.953, 19.064], [3.412, 9.961, 15.965], [9.509, 1.308, 16.559], [3.277, 6.635, 19.923], [2.059, 4.978, 19.506], [4.993, 3.053, 18.108], [1.995, 6.648, 23.632], [4.438, 3.136, 23.677], [0.624, 3.147, 22.158], [4.612, 6.734, 18.46], [0.171, 3.742, 15.639], [10.007, 4.896, 21.864], [4.725, 9.932, 17.456], [2.031, 8.394, 21.669], [8.687, 10.034, 20.163], [6.457, 1.635, 17.698], [6.16, 9.969, 15.82], [7.279, 8.395, 21.664], [7.33, 5.072, 19.486], [10.006, 8.397, 21.858], [8.416, 6.851, 19.279], [2.034, 4.898, 21.676], [8.537, 8.396, 23.246], [3.287, 1.388, 23.254], [7.399, 1.156, 19.614], [3.98, 1.093, 18.43], [7.281, 4.904, 21.66], [2.287, 1.633, 19.556], [4.438, 10.138, 23.68], [7.127, 7.313, 13.86], [9.684, 10.146, 23.672], [8.534, 1.396, 23.243], [7.278, 1.397, 21.658], [0.742, 6.58, 19.957], [6.024, 6.709, 20.043], [10.006, 1.399, 21.859], [4.751, 1.389, 21.858], [5.999, 10.136, 19.977], [5.749, 4.972, 18.217], [4.756, 4.892, 21.867], [3.287, 8.388, 23.255], [6.342, 3.071, 19.899], [1.706, 5.122, 16.05], [8.534, 4.896, 23.246], [7.607, 0.798, 16.306], [5.868, 10.142, 22.147], [0.986, 3.204, 20.059], [1.122, 1.586, 17.996], [5.693, 5.767, 15.467], [2.031, 1.401, 21.67], [4.754, 8.39, 21.864], [7.97, 9.954, 17.883], [7.244, 6.647, 23.626], [8.692, 4.431, 18.158], [0.625, 6.647, 22.155], [5.873, 6.642, 22.152], [3.29, 4.889, 23.26], [10.129, 2.994, 17.632], [3.376, 8.59, 18.248], [4.585, 3.425, 16.16], [0.739, 6.726, 15.904], [4.218, 8.757, 13.755], [1.056, 8.964, 15.739], [0.399, 8.522, 18.01], [10.033, 10.481, 18.526], [9.724, 6.478, 17.627], [6.124, 2.121, 13.157], [8.078, 6.133, 12.071], [10.16, 9.594, 14.014], [9.186, 3.388, 13.984], [5.092, 4.042, 13.481], [5.86, 8.274, 17.97], [7.903, 4.925, 14.271], [6.212, 9.171, 13.849], [3.842, 5.444, 12.203], [3.445, 3.408, 19.352], [1.263, 10.21, 19.971], [7.528, 2.0, 14.681], [0.781, 4.739, 17.902], [9.948, 4.69, 12.456]]}, "structure_after_r2SCAN": {"cell_angstrom": [10.5, 10.5, 29.0], "elements": "Si O O Si O O O O O O O O O O Si O O O O Si O Si O Si O O O Si O O Si O Si Si O O O O O Si O O Si Si Si Si Si O O O O O O Si Si O O O Si Si Si Si O O O O O O Si Si O O O O Hf O O Hf Hf O O Hf O O O O O Hf Hf O O Hf Hf O O Hf O O O O O Hf O O O Hf Hf Hf O O Hf O O O Hf O O O O O O O O Hf O Hf Hf Hf Hf O O O O O O O O Hf Hf Hf Hf O O O O Ca O Lu Lu Lu Ca O Lu O O O Lu Lu O O O O O", "tags": "1001111100110100100000001010110110011001000101000001100100111100111110012212212222211111122211212111212122211212122211221122112121112212122211111111111111111111111", "positions_angstrom": [[5.435, 5.19, 9.942], [6.033, 1.217, 6.355], [3.886, 8.082, 8.671], [4.773, 4.95, 14.858], [0.816, 3.086, 10.998], [9.755, 7.319, 11.235], [10.425, 0.881, 9.368], [6.872, 4.472, 10.31], [4.447, 2.524, 8.081], [1.002, 2.716, 5.318], [2.09, 10.514, 13.748], [6.668, 1.789, 10.233], [8.086, 0.843, 8.04], [1.513, 7.869, 9.81], [3.244, 1.565, 8.611], [6.092, 9.52, 7.887], [1.622, 5.908, 11.564], [9.304, 9.105, 8.089], [6.905, 5.936, 6.083], [1.547, 9.244, 5.922], [5.449, 5.414, 8.334], [9.769, 4.477, 8.55], [0.288, 3.91, 7.45], [2.596, 6.413, 6.045], [4.398, 1.343, 13.6], [10.462, 9.365, 5.642], [8.235, 10.113, 10.281], [6.982, 0.121, 7.057], [3.312, 5.617, 14.428], [4.201, 4.34, 10.565], [2.14, 1.703, 5.933], [8.102, 2.962, 11.962], [7.361, 6.458, 14.943], [4.805, 9.402, 8.858], [7.857, 9.764, 5.989], [8.879, 3.276, 9.279], [8.166, 7.132, 16.138], [8.753, 5.523, 7.86], [1.642, 5.239, 5.447], [0.797, 9.963, 12.911], [5.622, 3.816, 6.182], [9.032, 7.354, 6.026], [8.516, 5.862, 6.296], [6.794, 0.198, 10.74], [4.952, 2.414, 6.531], [0.941, 1.531, 10.511], [9.152, 8.893, 6.454], [4.192, 6.049, 6.025], [2.104, 0.169, 5.381], [2.278, 7.878, 5.34], [9.487, 4.816, 5.435], [2.51, 1.557, 10.05], [0.601, 0.591, 11.764], [5.515, 5.344, 6.698], [2.284, 7.912, 8.422], [5.51, 9.778, 10.295], [2.138, 6.531, 7.6], [2.01, 1.713, 7.569], [9.121, 10.482, 8.967], [0.808, 7.452, 11.216], [0.486, 4.666, 11.23], [7.719, 3.083, 10.406], [3.814, 0.082, 8.449], [1.738, 9.137, 7.525], [0.051, 5.183, 9.751], [6.748, 0.286, 12.337], [5.43, 6.498, 10.925], [1.36, 8.543, 12.284], [3.661, 10.54, 14.133], [0.465, 4.179, 5.86], [3.65, 2.209, 5.583], [3.143, 6.057, 17.37], [7.236, 10.663, 23.369], [1.988, 3.652, 23.386], [7.354, 9.046, 19.207], [1.988, 10.656, 23.374], [4.431, 7.148, 23.436], [1.881, 8.746, 19.293], [5.86, 3.652, 21.895], [9.675, 3.655, 23.432], [7.235, 3.659, 23.363], [0.615, 10.657, 21.903], [9.677, 7.159, 23.426], [9.005, 2.366, 18.608], [3.468, 10.482, 15.786], [9.37, 2.178, 15.992], [3.295, 7.131, 19.701], [2.068, 5.478, 19.269], [4.961, 3.525, 17.958], [1.988, 7.159, 23.385], [4.431, 3.646, 23.43], [0.617, 3.658, 21.912], [4.63, 7.229, 18.233], [0.351, 4.208, 15.434], [10.0, 5.406, 21.617], [4.768, 10.466, 17.276], [2.024, 8.904, 21.423], [8.653, 10.552, 19.923], [6.315, 1.976, 17.516], [6.152, 10.429, 15.636], [7.272, 8.906, 21.418], [7.353, 5.59, 19.247], [9.999, 8.908, 21.611], [8.443, 7.362, 19.064], [2.027, 5.409, 21.43], [8.53, 8.907, 23.0], [3.28, 1.899, 23.008], [7.375, 1.653, 19.394], [3.894, 1.592, 18.254], [7.274, 5.414, 21.414], [2.22, 2.127, 19.308], [4.431, 10.649, 23.433], [7.208, 7.458, 13.652], [9.677, 10.657, 23.426], [8.527, 1.907, 22.997], [7.271, 1.907, 21.411], [0.756, 7.084, 19.722], [6.039, 7.24, 19.801], [9.999, 1.91, 21.613], [4.744, 1.9, 21.611], [5.985, 10.628, 19.695], [5.757, 5.447, 18.033], [4.749, 5.403, 21.62], [3.28, 8.898, 23.008], [6.354, 3.558, 19.666], [1.78, 5.59, 15.822], [8.527, 5.406, 23.0], [7.565, 1.283, 16.12], [5.861, 10.652, 21.9], [0.928, 3.705, 19.793], [1.036, 2.01, 17.736], [5.778, 6.124, 15.372], [2.024, 1.911, 21.423], [4.748, 8.9, 21.618], [8.094, 10.347, 17.547], [7.237, 7.158, 23.379], [8.74, 4.941, 17.983], [0.618, 7.157, 21.908], [5.866, 7.153, 21.905], [3.283, 5.4, 23.013], [10.156, 3.521, 17.349], [3.396, 9.087, 18.026], [4.557, 3.845, 16.024], [0.826, 7.2, 15.721], [4.358, 9.148, 13.681], [1.257, 9.382, 15.665], [0.445, 8.994, 17.82], [10.04, 10.917, 18.336], [9.804, 6.978, 17.427], [5.997, 2.412, 12.848], [8.096, 6.145, 11.993], [10.191, 9.823, 14.034], [9.173, 3.461, 14.006], [5.199, 4.406, 13.374], [5.877, 8.762, 17.724], [8.012, 5.123, 14.323], [6.374, 9.35, 13.822], [3.851, 5.694, 12.118], [3.41, 3.89, 19.178], [1.247, 10.705, 19.756], [7.272, 2.31, 14.458], [0.808, 5.255, 17.673], [9.987, 4.753, 12.45]]}, "run_times": ["melt and quench of 2 cells with the learned potential PET-MAD, 64 runs (163 atoms): 2,431 to 6,362 s each on 4 vCPUs (AMD EPYC, Intel Xeon).", "r²SCAN relaxation, 128 runs (163 atoms): 152 to 1,458 s each on 16 vCPUs (AMD EPYC, Intel Xeon).", "HSE06 single point, 4 runs (163 atoms): 861 to 1,273 s each on 16 vCPUs (AMD EPYC, Intel Xeon)."]}